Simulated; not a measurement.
{"formula": "Rh2SnSi", "space_group": "Pmmn", "property": "optical response and colour of a metal", "method": {"name": "r²SCAN", "program": "dft", "known_error": "In our tests on 21 metals, its reflectance near 633 nm missed the measured one by 4 percentage points in the median, but by 19 to 28 in copper, TiN and AuAl₂, and in an earlier test by 38 in VN."}, "notes": ["The spectrum is that of independent particles, without local fields or spin–orbit coupling. The free electrons' damping isn't calculated, but taken as 0.1 eV. The transitions between bands are smeared by 0.1 eV, and their lifetimes, which would smooth peaks and dips, are left out.", "A reflectance is a flat surface's at normal incidence, and the colour is that of its mirror reflection in daylight. They and ε are means over polarisations. The film is free-standing and has that mean ε, and the sunlight is AM1.5G. The sphere is far smaller than the wavelength, and a value for a range is a mean over photon energy.", "The lowest plasmon is taken as the first energy at which ε₁ rises through zero with an ε₂ under 2, or under 5 if that zero is sharp. The strongest peak of energy loss can lie far higher. Over 8 eV ε₁ often grazes zero, so the plasmon can be many eV wide, and another zero could have counted. Its energy hasn't been tested against measurement."], "structure": {"origin_choice": 2, "cell": {"a": 3.659, "b": 5.664, "c": 6.35}, "sites": [["Rh", "4e", 0.25, 0.0021, 0.1935], ["Sn", "2a", 0.25, 0.25, 0.5703], ["Si", "2b", 0.25, 0.75, 0.8933]], "relaxed_in": "r²SCAN", "starting_structure": "a calculated one from the Open Quantum Materials Database"}, "values": {"unscreened_plasma_energy_of_free_electrons_eV": 5.49, "least_unscreened_plasma_energy_over_polarisations_eV": 4.2, "polarisation_of_plasmon_and_onset": "along a", "lowest_plasmon_eV": 18.84, "interband_onset_eV": null, "reflectance_percent": {"450 nm": 45, "550 nm": 51, "633 nm": 50, "650 nm": 51}, "permittivity_at_633_nm": {"ε1": -1.2, "ε2": 14}, "interband_ε2": {"0.5 eV": 13, "0.75 eV": 12, "1 eV": 20, "1.25 eV": 26, "1.5 eV": 21, "2 eV": 14, "3 eV": 11, "5 eV": 11}, "plasmonic_quality_−ε1/ε2_at_633_nm": 0.08, "colour_CIELAB": {"L*": 76, "a*": -2, "b*": 5, "C*": 5}, "sunlight_absorbed_by_an_opaque_piece_percent": 45, "daylight_through_a_10_nm_film_percent": 33, "width_of_hyperbolic_range_eV": 0.0, "absorption_of_a_small_sphere_in_water_um2_per_um3": {"400 to 700 nm": 16, "700 to 1350 nm": 6.1}, "mean_interband_ε2_from_800_to_2500_nm": 19}, "ground_state": {"method": "r²SCAN", "program": "dft", "energy_above_hull_meV_per_atom": 0, "magnetic_order": "none"}, "notes_on_the_results": {"notes": ["The free electrons' plasma energy is 5.49 eV (6.3 along a, 4.2 along b and 5.8 along c). The plasmon is given for light polarised along a, where the crystal conducts best. That polarisation's ε₁ first rises through zero at 0.94 eV, but with an ε₂ of 29 that is too damped to count as a plasmon. The lowest zero that is sharp, or has little loss, is the plasmon at 18.84 eV.", "Up to 8 eV, the mean ε₂ of the transitions between bands has a local peak of 27 at 1.2 eV. For light polarised along a, the ε₂ of the transitions between bands is already over 1 at 0.3 eV, the lowest energy that is looked at, so no onset is given. A clear window, in which it stays under 1 just above the plasmon, is looked for only where the plasmon lies under 5 eV.", "At 633 nm, by axis, ε is −12 + 21i along a, 9.3 + 8.4i along b and −1.1 + 14i along c. Depending on the polarisation, it reflects 67% along a, 34% along b and 50% along c, a contrast of 33 points.", "The absorption of a small sphere of it in water has no strong, clear peak between 0.5 and 5 eV, but rises to 43 μm² per μm³ by 5 eV. The sphere's plasmon needs ε₁ near −3.5 and a small ε₂.", "From 0.94 eV to 3.43 eV, ε₁ is negative for one polarisation and positive for another, and that is the widest of several such stretches. But to count as hyperbolic it has to be larger in size than ε₂ in both, and no such range is 0.05 eV wide. Within that stretch it comes nearest at 2.36 eV, where ε is −8.3 + 13i along a, 10 + 11i along b and −1.7 + 13i along c."]}, "run_times": {"this_property": ["r²SCAN single point with independent-particle optics (8 atoms, 450 k-points, 60 empty bands): 26 min on 4 vCPUs (Intel Xeon 6975P-C)."]}}